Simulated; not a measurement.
{"formula": "Sr7Au3", "space_group": "P6_3mc", "property": "relaxed structure and formation energy", "method": {"name": "r²SCAN", "program": "dft", "known_error": "On alloys and other crystals with few anions or none in our tests, it missed measured formation enthalpies by 0.05 eV per atom and volumes by 1.5% on average. Its competing phases and elements may have used one too. Put on one zero, their energies agreed within 0.13 meV per atom in nine of ten, but about one magnetic run in fifty ended in another state."}, "notes": ["A learned potential took the relaxation's first steps, and DFT finished it. No distortion of lower symmetry was looked for, except any that an order of spins or orbitals brings, so the crystal may be unstable against one.", "The values with spin–orbit coupling rest on a further run, with no atom moved. All the others leave it out.", "The hull is built from a list of measured and predicted phases of these elements, in the same method. Most of those were relaxed by a learned potential and then loosely by DFT, which in a few left the potential's cell as it was.", "In our tests the cohesive energies of 22 transition metals missed by 0.4 eV per atom on average, and a compound carries its elements' errors in proportion.", "The states at the Fermi level are averaged over about 0.1 eV.", "A label such as Sr1 counts that element's sites, in the structure's order.", "The formation energy is relative to fcc Sr (ferromagnetic in r²SCAN, unlike the real metal; the moments lower it by about 8 meV per atom) and fcc Au."], "values": {"formation_energy_eV_per_atom": -0.538, "energy_above_hull_meV_per_atom": 0, "cohesive_energy_eV_per_atom": 2.82, "band_gap_eV": 0.0, "states_at_fermi_level_per_eV_per_atom": 0.7, "unenhanced_sommerfeld_coefficient_mJ_per_K2_per_mol_of_atoms": 1.66, "density_g_per_cm3": 5.19, "volume_Å3_per_atom": 38.53, "magnetic_order": "none", "formation_energy_with_spin_orbit_eV_per_atom": -0.54, "band_gap_with_spin_orbit_eV": 0.0, "states_at_fermi_level_with_spin_orbit_per_eV_per_atom": 0.73, "dimensions_of_bonding": 3, "is_polar": true, "nearest_neighbours_Å": {"Sr–Au": 3.16}, "neighbours": {"Sr1": "3 Au at 3.16 Å and 3 Sr at 4.02 Å", "Sr2": "3 Au (1 at 3.21 and 2 at 3.25 Å) and 11 Sr at 4.15 to 4.34 Å", "Sr3": "4 Au (2 at 3.23 and 2 at 3.95 Å, the nearest two 97° apart) and 10 Sr at 3.96 to 4.22 Å", "Au": "8 Sr (6 at 3.16 to 3.25 and 2 at 3.95 Å)"}, "lowest_mixture_of_other_formulas": [{"formula": "Sr5Au2", "space_group": "C2/c", "share_of_atoms": 0.7, "formation_energy_eV_per_atom": -0.513, "structure_is_by_analogy": true}, {"formula": "Sr2Au", "space_group": "Pbca", "share_of_atoms": 0.3, "formation_energy_eV_per_atom": -0.59, "structure_is_by_analogy": true}], "energy_above_that_mixture_meV_per_atom": -1}, "measured": ["Measured at an unlisted temperature: a = 11.070 Å and c = 7.161 Å (Revue de Chimie Minerale 21, 273, 1984; COD 1510514). The relaxed volume is 1.4% larger. In the measured cell, the relaxed fractional coordinates put every atom within 0.05 Å of its measured place.", "Measured: volume 38.00 Å³/atom (diffraction)."], "structure": {"cell": {"a": 11.091, "c": 7.234}, "sites": [["Sr", "2b", "1/3", "2/3", 0], ["Sr", "6c", 0.1248, 0.8752, 0.203], ["Sr", "6c", 0.4579, 0.5421, 0.5298], ["Au", "6c", 0.1883, 0.8117, 0.7929]], "relaxed_in": "r²SCAN", "before_relaxation": {"source": "a measured one from the Crystallography Open Database", "space_group": "P6_3mc", "cell": {"a": 11.07, "c": 7.161}, "sites": [["Sr", "2b", "1/3", "2/3", 0], ["Sr", "6c", 0.1253, 0.8747, 0.205], ["Sr", "6c", 0.4574, 0.5426, 0.521], ["Au", "6c", 0.1883, 0.8117, 0.786]]}}, "notes_on_the_results": {"notes": ["Another structure of this formula, one built by analogy with a form of Sr₇Pt₃, in space group Pnma, lies 2 meV per atom below the crystal, which counts as a tie, and has nearly the same volume.", "The relaxed crystal is itself among the listed phases, one from the Materials Project, and the Materials Project or the COD lists a sample in its space group.", "No lower state came from starting with parallel or opposed spins."]}, "run_times": {"relaxation_and_ground_state": ["r²SCAN single point, 2 runs (20 atoms): 29 s (80 k-points, light settings) and 91 s (16 k-points, spin-polarised) on 4 vCPUs (AMD EPYC).", "r²SCAN single point, 9 runs (20 atoms, 80 k-points, spin-polarised, light settings): 25 s to 2.0 min each on 16 vCPUs (AMD EPYC), summing to 9.7 min.", "r²SCAN relaxation, 2 runs (20 atoms): 23 s (175 k-points, 2 steps) and 31 s (96 k-points, 4 steps) on 16 vCPUs (AMD EPYC).", "r²SCAN single point with band energies (20 atoms, 96 k-points, bands at 47 k-points): 45 s on 16 vCPUs (AMD EPYC).", "r²SCAN single point with density of states (20 atoms, 36 k-points, 288-point k-mesh for the density of states): 25 s on 16 vCPUs (AMD EPYC).", "r²SCAN+SOC single point with density of states (20 atoms, 36 k-points, 288-point k-mesh for the density of states): 2.1 min on 16 vCPUs (AMD EPYC).", "Together these used 3.8 vCPU-hours."]}}